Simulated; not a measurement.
{"what": "The least recoil energy that knocks Ge off a surface, as in sputtering and in the ion step of plasma atomic layer etching", "surface": "bare Ge(100), with buckled dimers (p(2×2))", "kick": "It's given to the Ge atom, along the outward normal.", "series": "Other records change the material, its ending, the modifier, its coverage, the kicked atoms or the angle.", "method": "Born–Oppenheimer molecular dynamics in plane-wave PAW DFT, with r²SCAN in VASP, a cutoff of 400 eV and no dipole correction. It has a shifted 2×2 mesh, Gaussian smearing of 0.08 eV, whose free energy it follows, and the PAW files Ge and H.", "search": "The kicked atoms are given one common velocity, and the rest start still, at 0 K. Velocity Verlet moves them on VASP's forces, with no thermostat and a time step that keeps each move under about 0.1 Å. As bonds stretch, the electrons are solved again from spin-polarised starts, and a lower state is taken. A trial near the threshold then goes back to about where that state became the lower. The energy that it still gains is added to the outward motion of the kicked atoms and their ligands. A trial ends once the leading atom has turned back, or has come clear, with whatever it carries, by 2.5 Å more than the covalent radii's sum and at least 4 Å, or by 0.8 Å less once it's over the whole slab and pulled by under 0.2 eV/Å. One that does neither in 1.6 ps or 700 steps, or that nears the slab's next image, counts as not leaving. One that is clear counts as leaving if it has energy to spare. That is its kinetic energy along the normal, less the binding that remains and the numerical drift of the total energy, of which a hot molecule, or one with atoms that weren't kicked, is charged only its rise's share. The binding comes from the slab and the fragment calculated apart, each neutral and as it stands. Kicks are tried until one that takes it off and one that doesn't lie within 6%. That assumes that a stronger kick never does less, which can fail where the atom runs into others or can take them with it. Where that seemed likely, a weaker kick was tried too.", "limits": "This is one site and one direction, and counts only the first flight. What leaves is taken to be neutral, and the electrons stay in their lowest state that was found. Their total spin is free to change, which a real flight may be too quick for, and would then cost more. There are no vibrations, which would spread the threshold, and no spin–orbit coupling, which would lower it for a heavy open-shell atom. It isn't the ion energy at which sputtering begins, since an ion passes on only part of its energy, and that has to be turned outwards.", "check_against_measurements": "Three thresholds in r²SCAN were checked against electron-beam damage. A threshold's largest part is the energy to free an atom, which was checked by 24 elements' cohesive energies, without zero-point or spin–orbit terms. In r²SCAN those are a mean of 0.36 eV (6%) off, and the differences between elements 0.51 eV (25%), of which 94% have the right sign. The three thresholds meet the marks that were set beforehand, but those differences miss theirs, of 20%, so a comparison between elemental solids is rough. Ge's own cohesive energy is 3.89 eV, 0.8% over its sublimation enthalpy at 298 K (CODATA, 1989).", "slab": "Ge₅₆H₁₆, over 128 Å². The slab was cut from the bulk crystal, with 7 atomic layers and an H-capped back. The lowest 2 layers and their H are held. The p(2×2) buckling stands in for the real face's closely related c(4×2). Its lattice is r²SCAN+rVV10's, from our DFT code. Its free atoms were relaxed in r²SCAN in VASP, to a largest force of 0.04 eV/Å.", "threshold_in_r²SCAN": {"eV": 6.54, "between_eV": [6.415, 6.674], "found": "as the middle of those two kicks, to within 2.0%", "the_Ge_leaves_just_above_it_as": "Ge", "ratio_to_the_frozen_removal_energy": 1.27, "note": "After a kick of 6.415 eV, Ge turns back, with any bonds to the slab stretched far or broken. It then still has 0.6 eV of sideways motion, and wasn't followed further, so it might bounce off, and a kick under this threshold remove it in the end."}, "the_kicked_atoms": {"about": "In r²SCAN, before the kick. Bonds are judged by distance, up to 1.25 times the covalent radii's sum, but none is counted between a compound's cations, and only one for an H on a non-metal.", "kicked_mass_Da": 72.6, "depth_of_the_Ge_under_the_highest_atom_Å": 0.0, "bonds_to_the_rest_Å": {"Ge–Ge": [2.53, 2.53, 2.54]}, "the_slab's_gap_on_these_k_points_eV": 0.43}, "frozen_removal_energy": {"about": "The energy to take the kicked atoms far away with every atom frozen, theirs and the slab's, as single points on the r²SCAN structure. The slab and the free atoms are each neutral, and each the lowest that a few starting spins led to. The other methods start from r²SCAN's electronic states, and only rVV10 has long-range dispersion. Nothing relaxes, so it's more than a desorption energy.", "eV": {"r²SCAN": 5.15, "r²SCAN+rVV10": 5.29, "PBEsol": 5.23, "RPBE": 4.39, "HSE06": 5.24}, "the_methods": "agree that it costs energy", "spread_eV": 0.9, "spread_%_of_r²SCAN's": 17.5, "moments_in_r²SCAN_μB": {"free Ge": 2, "the slab that is left": 0.99}, "note": "A level of the slab's is partly filled, by the smearing or at only some k-points, so its moment isn't an isolated vacancy's."}, "trials_in_r²SCAN": [{"kick_eV": 6.415, "outcome": "the Ge turned back, while still moving fast sideways", "after_fs": 353, "steps_calculated": 75, "highest_rise_Å": 4.22, "gained_by_changes_of_spin_state_eV": 0.03, "drift_of_the_total_energy_%_of_the_kick": 0.2}, {"kick_eV": 6.674, "outcome": "Ge leaves", "after_fs": 225, "steps_calculated": 56, "highest_rise_Å": 4.55, "kinetic_energy_along_the_normal_eV": 0.43, "binding_that_remains_eV": 0.1, "spare_eV": 0.32, "gained_by_changes_of_spin_state_eV": 0.03, "drift_of_the_total_energy_%_of_the_kick": 0.1}, {"kick_eV": 6.944, "outcome": "Ge leaves", "after_fs": 180, "steps_calculated": 51, "highest_rise_Å": 4.33, "kinetic_energy_along_the_normal_eV": 0.9, "binding_that_remains_eV": 0.11, "spare_eV": 0.78, "gained_by_changes_of_spin_state_eV": 0.03, "drift_of_the_total_energy_%_of_the_kick": 0.2}, {"kick_eV": 7.516, "outcome": "Ge leaves", "after_fs": 146, "steps_calculated": 48, "highest_rise_Å": 4.17, "kinetic_energy_along_the_normal_eV": 1.69, "binding_that_remains_eV": 0.11, "spare_eV": 1.56, "gained_by_changes_of_spin_state_eV": 0.04, "drift_of_the_total_energy_%_of_the_kick": 0.3}], "the_slowest_flight_that_left": {"about": "In r²SCAN, after the kick of 6.674 eV. The rise, the kinetic energy and the pull are along the normal, for the centre of mass of the kicked atoms with any ligands that hung on them, less any that have broken away. Their moment is that within the PAW spheres, which hold only part of it.", "columns": ["fs", "rise_Å", "kinetic_energy_eV", "the_cell's_potential_energy_eV", "pull_back_eV_per_Å", "moment_μB"], "rows": [[13.92, 0.57, 5.85, 0.82, 2.56, 0.0], [25.88, 1.02, 4.55, 2.04, 3.11, 0.0], [42.75, 1.55, 3.03, 3.37, 2.38, 0.38], [63.22, 2.07, 2.09, 4.09, 1.36, 0.57], [82.89, 2.51, 1.59, 4.45, 1.0, 0.62], [109.53, 3.01, 1.15, 4.77, 0.74, 0.68], [144.48, 3.57, 0.79, 5.11, 0.55, 0.71], [177.44, 4.01, 0.59, 5.41, 0.38, 0.73], [224.69, 4.55, 0.43, 5.62, 0.19, 0.75]], "hardest_pull_eV_per_Å": 3.11, "at_a_rise_of_Å": 1.02, "as_Ge_comes_clear": {"angle_from_the_normal_deg": 43, "kinetic_energy_of_its_sideways_motion_eV": 0.38, "kinetic_energy_of_the_slab_eV": 0.24, "largest_move_of_an_atom_of_the_slab_Å": 1.11}}, "least_energy_of_a_particle_that_could_give_the_kick": {"about": "By the kinematics of one elastic head-on collision, from the r²SCAN threshold. They hold only for one direct hit from behind the atom, as by an electron that has crossed a thin foil, and aren't thresholds for a plasma's ions.", "an_ion_eV": {"He": 33.1, "Ne": 9.62, "Ar": 7.15, "Kr": 6.58, "Xe": 7.13}, "an_electron_keV": 184.0}, "tests_of_the_method": {"The frozen removal energy in r²SCAN on a Γ-centred 3×3 mesh": {"eV": 5.23, "difference_eV": 0.08, "difference_%": 1.5}}, "structure": {"about": "In Å, with atoms counted from 0.", "cell": [[11.313, 0.0, 0.0], [0.0, 11.313, 0.0], [0.0, 0.0, 23.7]], "symbols": ["Ge", "Ge", "Ge", "Ge", "Ge", "Ge", "Ge", "Ge", "Ge", "Ge", "Ge", "Ge", "Ge", "Ge", "Ge", "Ge", "Ge", "Ge", "Ge", "Ge", "Ge", "Ge", "Ge", "Ge", "Ge", "Ge", "Ge", "Ge", "Ge", "Ge", "Ge", "Ge", "Ge", "Ge", "Ge", "Ge", "Ge", "Ge", "Ge", "Ge", "Ge", "Ge", "Ge", "Ge", "Ge", "Ge", "Ge", "Ge", "Ge", "Ge", "Ge", "Ge", "Ge", "Ge", "Ge", "Ge", "H", "H", "H", "H", "H", "H", "H", "H", "H", "H", "H", "H", "H", "H", "H", "H"], "positions": [[8.485, 5.657, 2.938], [0.0, 8.485, 2.938], [8.485, 0.0, 2.938], [0.0, 2.828, 2.938], [2.828, 5.657, 2.938], [5.657, 8.485, 2.938], [2.828, 0.0, 2.938], [5.657, 2.828, 2.938], [9.899, 4.243, 4.352], [1.414, 7.071, 4.352], [9.899, 9.899, 4.352], [1.414, 1.414, 4.352], [4.243, 4.243, 4.352], [7.071, 7.071, 4.352], [4.243, 9.899, 4.352], [7.071, 1.414, 4.352], [0.009, 5.649, 5.761], [2.872, 8.441, 5.76], [11.304, 0.01, 5.761], [2.784, 2.873, 5.76], [5.647, 5.666, 5.76], [8.441, 8.53, 5.76], [5.666, 11.304, 5.76], [8.528, 2.785, 5.761], [1.395, 4.266, 7.267], [4.265, 7.052, 7.267], [1.433, 9.874, 7.088], [4.221, 1.436, 7.088], [7.089, 4.218, 7.088], [9.874, 7.091, 7.088], [7.052, 9.922, 7.268], [9.922, 1.396, 7.267], [2.831, 5.659, 8.73], [5.659, 8.487, 8.73], [2.827, -0.001, 8.481], [5.656, 2.826, 8.485], [8.482, 5.654, 8.48], [11.312, 8.48, 8.485], [8.489, 0.001, 8.73], [0.001, 2.832, 8.73], [4.211, 4.092, 10.079], [7.223, 7.103, 10.077], [4.096, 9.873, 10.078], [7.11, 1.57, 10.079], [9.75, 4.218, 10.074], [1.452, 7.224, 10.081], [9.867, 9.747, 10.081], [1.566, 1.449, 10.079], [6.351, 4.965, 10.87], [8.922, 8.045, 11.701], [4.968, 0.701, 10.866], [8.053, 3.273, 11.7], [10.625, 6.355, 10.871], [2.397, 8.926, 11.702], [0.694, 10.621, 10.868], [3.267, 2.393, 11.704], [7.63, 4.815, 2.007], [9.34, 6.498, 2.007], [0.842, 9.34, 2.007], [10.472, 7.63, 2.007], [7.648, 10.459, 2.0], [9.322, 0.855, 2.0], [10.459, 1.992, 2.0], [0.855, 3.665, 2.0], [1.992, 4.802, 2.0], [3.665, 6.511, 2.0], [4.802, 7.648, 2.0], [6.511, 9.322, 2.0], [1.974, 10.472, 2.007], [3.683, 0.842, 2.007], [4.815, 1.974, 2.007], [6.498, 3.683, 2.007]], "held_atoms": [0, 1, 2, 3, 4, 5, 6, 7, 8, 9, 10, 11, 12, 13, 14, 15, 56, 57, 58, 59, 60, 61, 62, 63, 64, 65, 66, 67, 68, 69, 70, 71], "kicked_atoms": [49], "direction_of_the_kick": [0, 0, 1], "moves_of_over_0.2_Å_by_the_end_of_the_trial_at_6.674_eV": {"Ge 32": [-0.16, 0.06, 0.2], "Ge 36": [0.04, 0.1, 0.19], "Ge 37": [-0.09, -0.03, 0.19], "Ge 39": [-0.06, 0.16, 0.2], "Ge 41": [0.18, 0.2, 0.26], "Ge 44": [0.15, 0.4, 0.35], "Ge 45": [-0.41, -0.15, 0.34], "Ge 46": [-0.2, -0.17, 0.25], "Ge 49": [1.03, -1.01, 4.55], "Ge 52": [-0.09, 0.09, 1.11]}}, "run_times": ["r²SCAN relaxation in VASP (72 atoms): 298 s on 32 vCPUs (AMD EPYC).", "single point in VASP (r²SCAN), 7 runs (71 to 72 atoms): 109 to 402 s each on 32 vCPUs (AMD EPYC, Intel Xeon).", "single points of a free atom or molecule in VASP, in several spin states (r²SCAN) (1 atoms): 32 s on 16 vCPUs (AMD EPYC).", "a leg of a r²SCAN trajectory in VASP, 9 runs (72 atoms): 869 to 4,646 s each on 32 vCPUs (AMD EPYC, Intel Xeon).", "single points in VASP (r²SCAN, r²SCAN+rVV10, PBEsol, RPBE), 2 runs (71 to 72 atoms): 175 to 338 s each on 32 vCPUs (AMD EPYC).", "single points of a free atom or molecule in VASP, in several spin states (r²SCAN, r²SCAN+rVV10, PBEsol, RPBE) (1 atoms): 58 s on 16 vCPUs (Intel Xeon).", "r²SCAN single point in VASP, with Bader's charges by critic2 (72 atoms): 169 s on 32 vCPUs (AMD EPYC).", "single points in VASP (r²SCAN, HSE06), 2 runs (71 to 72 atoms): 669 to 1,419 s each on 32 vCPUs (AMD EPYC).", "single points of a free atom or molecule in VASP, in several spin states (r²SCAN, HSE06) (1 atoms): 72 s on 16 vCPUs (AMD EPYC)."]}